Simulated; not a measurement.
{"formula": "CoPd3In2Se6", "space_group": "P-3m1", "property": "relaxed structure and formation energy", "method": {"name": "r²SCAN", "program": "dft", "known_error": "On compounds other than oxides and halides in our tests, it missed measured formation enthalpies by 0.06 eV per atom and volumes by 1.6% on average. Its competing phases and elements may have used any of our builds. Put on one zero, their energies agreed within 0.13 meV per atom in nine of ten, but about one magnetic run in fifty ended in another state."}, "notes": ["A learned potential took the relaxation's first steps, and DFT finished it. No distortion of lower symmetry was looked for, except any that an order of spins or orbitals brings, so the crystal may be unstable against one.", "The hull is built from a list of measured and predicted phases of these elements, in the same method. Most of those were relaxed by a learned potential and then loosely by DFT, which in a few left the potential's cell as it was.", "In our tests the cohesive energies of 22 transition metals missed by 0.4 eV per atom on average, and a compound carries its elements' errors in proportion.", "The states at the Fermi level are averaged over about 0.1 eV.", "Our list of phases has no other structure of this formula, so none was compared.", "This is the lowest state found from six collinear starts."], "structure": {"cell": {"a": 7.297, "c": 5.335}, "sites": [["Co", "1a", 0, 0, 0], ["Pd", "3e", 0.5, 0, 0], ["In", "2d", "1/3", "2/3", 0.3583], ["Se", "6i", 0.1639, 0.8361, 0.7603]], "relaxed_in": "r²SCAN", "before_relaxation": {"source": "a calculated one, made by putting other elements into a structure from the Materials Project or the Crystallography Open Database and relaxing it with the learned potential PET-OMat", "space_group": "P-3m1", "cell": {"a": 7.402, "c": 5.4}, "sites": [["Co", "1a", 0, 0, 0], ["Pd", "3e", 0.5, 0, 0], ["In", "2d", "1/3", "2/3", 0.3676], ["Se", "6i", 0.1631, 0.8369, 0.7699]]}}, "values": {"formation_energy_eV_per_atom": -0.441, "energy_above_hull_meV_per_atom": 58, "cohesive_energy_eV_per_atom": 3.52, "band_gap_eV": 0.0, "states_at_fermi_level_per_eV_per_atom": 0.2, "unenhanced_sommerfeld_coefficient_mJ_per_K2_per_mol_of_atoms": 0.48, "density_g_per_cm3": 7.3, "volume_Å3_per_atom": 20.5, "magnetic_order": "none", "dimensions_of_bonding": 3, "is_polar": false, "nearest_neighbours_Å": {"Co–Se": 2.43, "Pd–Se": 2.48, "Pd–In": 2.84}, "neighbours": {"Co": "6 Se at 2.43 Å [CoSe₆ octahedron, angles 85 to 95°]", "Pd": "4 Se at 2.48 Å and 2 In at 2.84 Å", "In": "3 Pd at 2.84 Å and 3 Se at 3.03 Å", "Se": "1 Co at 2.43 Å, 2 Pd at 2.48 Å and 1 In at 3.03 Å"}, "shortest_distances_of_other_pairs_Å": {"Co–Pd": 3.65, "Pd–Pd": 3.65}, "lowest_mixture_of_other_formulas": [{"formula": "PdSe", "space_group": "P4_2/m", "share_of_atoms": 0.373, "formation_energy_eV_per_atom": -0.389, "structure_is_from": "the Materials Project"}, {"formula": "In2Se3", "space_group": "P6_1", "share_of_atoms": 0.337, "formation_energy_eV_per_atom": -0.692, "structure_is_from": "the Materials Project"}, {"formula": "Co3Se4", "space_group": "Fd-3m", "share_of_atoms": 0.194, "formation_energy_eV_per_atom": -0.339, "structure_is_from": "the Materials Project"}, {"formula": "Pd2In", "space_group": "Pnma", "share_of_atoms": 0.095, "formation_energy_eV_per_atom": -0.566, "structure_is_from": "the Materials Project"}], "energy_above_that_mixture_meV_per_atom": 58}, "notes_on_the_results": {"notes": ["Through its 6 Se, Co shares edges with 6 Pd, and corners with 6 In. Through its 4 Se, Pd shares edges with 2 Co and 2 In, and corners with 4 Pd (Pd–Se–Pd 95°). Through its 3 Se, In shares edges with 3 Pd, and corners with 3 Co.", "The formation energy is relative to ferromagnetic fcc Co (lower in r²SCAN than its usual form), fcc Pd (ferromagnetic in r²SCAN, unlike the real metal; the moments lower that metal by about 10 meV per Pd atom), tetragonal In and trigonal Se."]}, "run_times": {"relaxation_and_ground_state": ["The learned potential PET-OMat, first guess at the structure, which DFT may not use (12 atoms): 8 s on 4 vCPUs (Intel Xeon).", "r²SCAN single point, 7 runs (12 atoms): from 16 s (243 k-points, light settings) to 47 s (180 k-points, spin-polarised, light settings) on 4 vCPUs (AMD EPYC), summing to 3.2 min.", "r²SCAN single point, 12 runs (spin-polarised): from 12 s (12 atoms, 243 k-points, light settings) to 90 s (24 atoms, 144 k-points, light settings) on 16 vCPUs (AMD EPYC), summing to 7.0 min.", "r²SCAN relaxation, 4 runs (12 atoms, 175 k-points, spin-polarised): from 20 s (6 steps) to 44 s (8 steps) on 16 vCPUs (AMD EPYC), summing to 2.2 min.", "r²SCAN single point (12 atoms, 243 k-points, spin-polarised, light settings): 12 s on 16 vCPUs (AMD EPYC).", "r²SCAN single point with band energies (12 atoms, 243 k-points, bands at 114 k-points): 14 s on 16 vCPUs (AMD EPYC).", "Together these used 2.8 vCPU-hours."]}}